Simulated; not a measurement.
{"formula": "LaCrO4", "space_group": "P2_1/c", "property": "a calculation that gave no result", "of": {"calculation": "magnetocrystalline anisotropy", "settings": {"functional": "r2SCAN", "self-consistent": false}}, "method": {"name": "magnetocrystalline anisotropy, for the crystal as relaxed in r²SCAN+U (U = 1 eV on Cr)", "program": "dft"}, "notes": ["The remaining notes are on the crystal's structure and ground state.", "r²SCAN+U can choose the wrong magnetic order, or give one to a crystal that really has none."], "caution": "The crystal's structure or ground state is in some doubt; see the notes after the results.", "structure": {"cell": {"a": 6.687, "b": 7.225, "c": 8.346, "beta": 125.24}, "sites": [["La", "4e", 0.1794, 0.1566, 0.2819], ["Cr", "4e", 0.31, 0.6659, 0.1962], ["O", "4e", 0.1003, 0.6611, 0.6081], ["O", "4e", 0.1809, 0.0004, 0.7544], ["O", "4e", 0.3419, 0.6145, 0.0143], ["O", "4e", 0.395, 0.2105, 0.1212]], "relaxed_in": "r²SCAN+U (U = 1 eV on Cr)", "starting_structure": "a calculated one from the Materials Project"}, "ground_state": {"method": "r²SCAN+U", "program": "dft", "energy_above_hull_meV_per_atom": 0, "magnetic_order": "ferromagnetic", "kind_of_order_is_decided_in_this_method": false}, "notes_on_the_results": {"notes": ["The anisotropy is not settled, since the spins' response to spin–orbit coupling comes out unstable. An unstable response may be the method's fault, or the calculated collinear order may be no minimum.", "The remaining notes are on the crystal's structure and ground state.", "The magnetic order is undecided, since the lowest states are too close to rank with confidence.", "In our tests on oxides of tetravalent or pentavalent Cr, so narrow a gap in r²SCAN with a U was typically a quarter of HSE06's. So it may be several times too narrow, though the only one that we could set against measurement was too wide."]}, "run_times": {"this_calculation": ["r²SCAN single point with force-theorem magnetic anisotropy, stopped by an error, 3 runs (24 atoms, 48 k-points, spin-polarised): 32 s to 1.8 min each on 16 vCPUs (AMD EPYC), summing to 3.0 min."]}}